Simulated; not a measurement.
{"formula": "ZnAl2O4", "space_group": "Fd-3m", "property": "an insulator's quasiparticle gap, with spin–orbit coupling", "method": {"name": "G₀W₀ with spin–orbit coupling, starting from the crystal as relaxed in r²SCAN", "program": "dft", "run_in": "G₀W₀ with spin–orbit coupling", "as_run": ["G₀W₀ from r²SCAN, by the DFT code, on the structure that r²SCAN relaxed in the DFT code, with the screening's full dependence on frequency and without phonons. Each band edge is then moved as spin–orbit coupling moves it in r²SCAN. G₀W₀'s gap includes the effect of the self-energy's off-diagonal terms."], "by_quantity": ["band gap, least direct gap: G₀W₀ from r²SCAN, plus r²SCAN's shift by spin–orbit coupling"], "in_general": "One step of many-body perturbation theory corrects the band edges, usually r²SCAN's. With elements beyond Ni, each then moves as spin–orbit coupling moves it in r²SCAN. Excitons and phonons are left out. On 23 heavy-atom crystals it missed measured gaps by 0.2 eV on average and 0.9 at worst, mostly too wide. Beyond those, CsF's was 0.8 too narrow. Those tests extrapolated the basis, where this calculation takes the DFT code's correction for it, and their errors needn't hold where compact d or f levels form a band edge. None of these tests had the self-energy's off-diagonal terms. The DFT code calculates the quasiparticle levels, and r²SCAN's with and without the coupling. Our own scripts extrapolate the first in k-points, apply the DFT code's correction for the incomplete basis and the effect of its off-diagonal terms, interpolate them onto the crystal's denser bands, and add the coupling's effect.", "caveats": ["No parameter was fitted to measurement, but r²SCAN is G₀W₀'s usual start here because it came nearest to measured gaps in tests, which may have included this crystal."]}, "caution": "Some of these results are doubtful; see the notes after them.", "structure": {"origin_choice": 2, "cell": {"a": 8.079}, "sites": [["Zn", "8a", 0.125, 0.125, 0.125], ["Al", "16d", 0.5, 0.5, 0.5], ["O", "32e", 0.2641, 0.2641, 0.2641]], "relaxed_in": "r²SCAN", "starting_structure": "a measured one from the Crystallography Open Database"}, "values": {"band_gap_by_G₀W₀_plus_r²SCAN's_shift_by_spin–orbit_coupling_in_eV": 7.32, "least_direct_gap_by_G₀W₀_plus_r²SCAN's_shift_by_spin–orbit_coupling_in_eV": 7.32, "excess_of_the_least_direct_gap_over_the_band_gap_by_G₀W₀_plus_r²SCAN's_shift_by_spin–orbit_coupling_in_eV": 0}, "notes_on_the_results": {"notes": ["G₀W₀ from r²SCAN, by the DFT code, on the structure that r²SCAN relaxed in the DFT code, with the screening's full dependence on frequency and without phonons. Each band edge is then moved as spin–orbit coupling moves it in r²SCAN. G₀W₀'s gap includes the effect of the self-energy's off-diagonal terms.", "Band gap in G₀W₀, with spin–orbit coupling: 7.32 eV, direct, at Γ. Other k-points, in another valley or along a flat band, lie so near an edge in energy that whether the gap is direct is too close to tell. Without the coupling the band gap is 7.32 eV. The steps and the error that follow are of that gap.", "In r²SCAN, G₀W₀'s two edge states lie 4.77 eV apart. With bare exact exchange in place of r²SCAN's exchange and correlation they would lie 15.2 eV apart, so screening and the bands' mixing together take back 7.9 eV. The quasiparticles' weights Z are 0.81 at the top and 0.86 at the bottom.", "Convergence: 64 k-points, with the screening and the empty bands cut off at 100 eV, give an unconverged 6.89 eV between the two states that form the edges once the basis is corrected, but before the bands mix. Extrapolating the mesh, from 16 and 64 points, changes that by −0.01 eV. The DFT code's own correction for the incomplete basis, taken from two further runs on that finer mesh, one without it and one with it and with the program's own choice of bands and screening cutoff, changes it by +0.54 eV. The self-energy's off-diagonal terms, which let the bands mix, are from one more run on that mesh, and change the gap by −0.10 eV. The numerical error is about ±0.25 eV, mostly from the basis. That error's share from the basis isn't measured for this crystal, but is taken as 40% of the correction, and at least 0.25 eV. That of the mixing isn't estimated, and is left out.", "Where r²SCAN mixes Zn's filled 3d levels into the valence top, the off-diagonal terms can undo part of that and raise the top, though no second code has checked by how much. The weights Z, the gaps between the same states and any remark on the bands' order are for the states before they mix. The compact d levels of Zn converge very slowly with the basis in GW, so where they form a band edge, the gap rests on the DFT code's correction for that basis, and may be off by a few tenths of an eV. But its accuracy isn't established for Zn, where the error may be larger.", "The self-energy's off-diagonal terms, which G₀W₀ usually leaves out, are included here."], "on_the_method": {"caveats": ["Where r²SCAN mixes Zn's filled 3d levels into the valence top, the off-diagonal terms can undo part of that and raise the top, though no second code has checked by how much. The weights Z, the gaps between the same states and any remark on the bands' order are for the states before they mix. The compact d levels of Zn converge very slowly with the basis in GW, so where they form a band edge, the gap rests on the DFT code's correction for that basis, and may be off by a few tenths of an eV. But its accuracy isn't established for Zn, where the error may be larger.", "The self-energy's off-diagonal terms, which G₀W₀ usually leaves out, are included here.", "The numerical error is about ±0.25 eV, mostly from the basis. That error's share from the basis isn't measured for this crystal, but is taken as 40% of the correction, and at least 0.25 eV. That of the mixing isn't estimated, and is left out."], "uncertainty_of_the_calculation": {"band gap": "0.25 eV"}}}, "run_times": {"this_calculation": ["G₀W₀@r²SCAN quasiparticle energies with their ground state, 2 runs (14 atoms, 341 bands, 100 eV screening cutoff): 19 s (16 k-points) and 90 s (4×4×4 k-mesh) on 4 vCPUs.", "G₀W₀@r²SCAN quasiparticle energies without the basis correction, with their ground state (14 atoms, 4×4×4 k-mesh, 341 bands, 100 eV screening cutoff): 86 s on 4 vCPUs (Intel Xeon).", "G₀W₀@r²SCAN quasiparticle energies with the basis correction, with their ground state (14 atoms, 4×4×4 k-mesh, 229 bands, 100 eV screening cutoff): 97 s on 4 vCPUs (Intel Xeon).", "G₀W₀@r²SCAN quasiparticle energies with the basis correction and off-diagonal terms, with their ground state (14 atoms, 4×4×4 k-mesh, 229 bands, 100 eV screening cutoff): 37 s on 4 vCPUs (Intel Xeon).", "r²SCAN single point with band energies (14 atoms, 4×4×4 k-mesh, bands at 3 k-points): 6 s on 4 vCPUs (AMD EPYC).", "r²SCAN+SOC single point with band energies (14 atoms, 4×4×4 k-mesh, with a search for the band edges over many further k-points): 20 s on 16 vCPUs (Intel Xeon).", "Together these used 28 vCPU-minutes."]}}